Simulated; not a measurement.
{"film": "hydrogenated amorphous carbon (a-C:H) with 36% H", "guest": "Pd", "charge": "0", "method": "Plane-wave PAW DFT in our DFT code, at Γ, in fixed periodic cells with one added atom of the guest. Many starts were proposed by a learned potential, and r²SCAN found every structure here, with a cutoff of 330 eV, coarse grids and a held total spin. Energies are single points at those structures, with a free spin and the program's search for lower electronic states, in r²SCAN, r²SCAN+rVV10 and PBEsol at 570 eV, and in HSE06 and DD-PBE0 at 510 eV. (The cutoffs are smooth, and the program's warnings quote their upper ends, 10% higher.) Another method may prefer another site, spin or path than r²SCAN's. DD-PBE0 is PBE0 with 1/ε∞ of exact exchange, here 0.27. A full shell with a wide gap was tested for a magnetic state only in r²SCAN. There is no spin–orbit coupling, and no thermal or zero-point term. A cell's highest filled and lowest empty Kohn–Sham levels are given where they lie at the guest, shifted for its images, which can put them outside the gap.", "cells": "The film is modelled by 5 periodic cells, with no surface, which were chosen from 12 for a low energy and a wide gap. Each was built from chosen groups, with no dangling bond, by Wooten, Winer and Weaire's bond switching on our own rough springs, at a chosen 1.75 g/cm³, so its chemistry is assumed, and a deposited film has more defects. The learned potential PET-MAD-S 1.6 then relaxed each, with or without a brief anneal, and kept whichever of 20 or more local disturbances lowered it, and r²SCAN+rVV10 relaxed it to zero stress. This record uses 2 of them.", "check_against_measurements": "This film and charge haven't been checked. In the method's main check, which it missed, singly charged ions' barriers in SiO₂ and As₂Se₃ were about a quarter too low. Six looser comparisons were from 56% too low to 31% too high, and four disputed or doubtful measurements were missed by factors of 2 to 9.", "known_errors": "Cells' barriers scatter by a median 21% of their mean. A missed chain leaves a barrier too high, and a missed site too low. Searched twice as hard from another seed, 11 barriers under 2.8 eV moved by a mean of 7% (37% at worst). Higher ones are usually too high: 11 moved by a mean of 12% (39% at worst), mostly downwards. The RPA, at r²SCAN's structures, differed from 113 full shells' barriers by a mean of 4%, and VASP's r²SCAN from 14 barriers by 1%. In cells four times as large, 9 barriers at charge +1 moved by a mean of 1.4%, and 3 other saddles weren't found again. Real films have rarer and deeper traps, and other defects, than a few small cells do.", "film_alone": {"atoms_in_a_cell": {"C": 96, "H": 54}, "density_g_per_cm3": 1.75, "r²SCAN_permittivity_at_Γ_as_a_median_of_three_cells": {"static": 3.82, "optical": 3.73}, "gap_at_Γ_eV": {"r²SCAN": 2.42, "r²SCAN+rVV10": 2.41, "PBEsol": 2.22, "HSE06": 3.15, "DD-PBE0": 4.03}}, "definitions": "A cell's barrier is the highest top on the lowest chain of hops found that takes the guest from its lowest site to a site at least 10 Å away, and counts from the lowest site. The search, in r²SCAN, pulled the guest from the low sites in many directions, ran elastic bands between some of them, converged the saddles that mattered, and relaxed to both sides of each. The other methods were run only at the first site and r²SCAN's one or two highest tops, so they can miss their own highest. It's that atom's own barrier, with no field and no other defect. The charge is the whole cell's, and the barrier has no correction for its images. The film's strain energy is that of its atoms as they stand, with the guest taken away, over the untouched film. Its lasting change compares the last site with the first, each emptied and relaxed. Two of the film's atoms count as bonded up to 0.33 Å over their covalent radii's sum, unless both are Si, Ge, B or P and they share two or more N, O or C neighbours. A bond is listed as broken or made only if their distance also changes by over 0.5 Å, and a metal's contacts with metals, Si or Ge aren't listed.", "this_charge's_mean_energy_over_the_stablest_at_mid-gap_eV": {"r²SCAN": 0.0, "HSE06": 0.0}, "mean_barrier_eV": {"r²SCAN": 1.85, "r²SCAN+rVV10": 1.89, "PBEsol": 2.1, "HSE06": 1.7, "DD-PBE0": 1.68}, "methods_spread_percent_of_r²SCAN's": 23, "methods_agree_on_the_cells'_order": true, "rates": {"about": "log₁₀ of the rate a second of such a move, from each method's mean barrier, with an assumed prefactor of 10¹³ a second, no field, and the film and the charge unchanged. An error of 0.2 eV is 1.5 powers of ten at 400 °C.", "100 °C": {"r²SCAN": -12.0, "r²SCAN+rVV10": -12.5, "PBEsol": -15.4, "HSE06": -10.0, "DD-PBE0": -9.7, "r²SCAN's_slowest_and_fastest_cells": [-13.0, -10.9]}, "400 °C": {"r²SCAN": -0.9, "r²SCAN+rVV10": -1.2, "PBEsol": -2.7, "HSE06": 0.3, "DD-PBE0": 0.4, "r²SCAN's_slowest_and_fastest_cells": [-1.4, -0.3]}}, "by_cell": {"cell 1": {"search": "131 pulls and 13 bands met 40 sites and 12 converged saddles, in 5,293 force calls, of which the last 3,752 gained little or nothing.", "barrier_eV": {"r²SCAN": 1.92, "r²SCAN+rVV10": 1.94, "PBEsol": 2.12, "HSE06": 1.82, "DD-PBE0": 1.81}, "r²SCAN": {"lowest_site": {"film's_bonds_changed": "none", "neighbours_Å": "C 2.06, C 2.14, C 2.14, C 2.21", "guest's_Bader_charge_e": 0.2, "cell's_moment_μB": 0, "film's_strain_energy_eV": 0.49, "atoms_within_3.6_Å_of_the_guest_xyz": "C 0.22 -1.92 0.71; C 0.49 0.29 -2.06; C 1.08 -0.90 -1.62; C -0.61 -1.32 1.66; H 0.88 2.27 0.42; H 1.27 -2.02 0.99; H 1.10 1.16 -2.22; H -1.68 -1.50 1.57; H -1.68 2.28 0.18; C 0.22 -2.13 -1.89; C -0.16 -2.84 -0.48; C -0.71 0.04 -2.97; H 1.01 -0.69 2.82; C 2.56 -1.09 -1.39; C -0.06 -0.91 3.00; H 2.72 -1.57 -0.43; H -2.24 0.29 2.34; C -2.72 -0.38 -1.73; C -2.05 0.60 -2.54; C -0.94 -1.53 -2.81; H 3.06 -0.12 -1.32; C -2.21 -1.61 -1.99; H 0.38 2.66 2.06; C 0.74 3.10 1.13; H -0.07 1.23 3.30"}, "highest_top": {"distance_from_the_lowest_site_Å": 7.5, "film's_bonds_changed_since_then": "none", "neighbours_Å": "H 2.26, H 2.27, C 2.29, C 2.32, C 2.38", "guest's_Bader_charge_e": 0.11, "cell's_moment_μB": 0, "highest_filled_level": {"over_the_film's_valence_edge_eV": 0.39, "share_on_the_guest": 0.61}, "film's_strain_energy_eV": 0.25, "atoms_within_3.6_Å_of_the_guest_xyz": "H 1.02 1.97 0.43; H 0.69 -2.04 0.71; C 1.26 -1.36 1.35; C 0.70 -0.44 2.17; C -0.68 -0.02 2.28; H -0.84 2.03 1.56; C -1.27 1.19 2.10; H 2.16 1.83 -0.92; H 0.92 -0.04 -2.88; C 1.85 2.47 -0.08; H -1.97 -1.97 1.54; H 3.24 0.11 0.12; H -1.27 -3.00 -0.06; H 1.55 -2.71 -1.00; H -0.62 -0.76 -3.21; H -2.90 1.87 -0.17; H -2.66 0.80 -2.08; C 2.73 -1.51 1.58"}, "hops": [{"top_eV": 1.66, "neighbours_at_the_top_Å": "H 1.86, H 2.06, H 2.19, C 2.59, C 2.62", "next_site_eV": 1.04, "neighbours_there_Å": "H 2.04, C 2.16, C 2.17, H 2.20", "guest_moves_Å": 4.1, "film's_largest_move_Å": 0.3}, {"top_eV": 1.92, "neighbours_at_the_top_Å": "H 2.26, H 2.27, C 2.29, C 2.32, C 2.38", "next_site_eV": 0.6, "neighbours_there_Å": "C 2.13, C 2.17, C 2.19, C 2.31", "guest_moves_Å": 5.8, "film's_largest_move_Å": 0.3, "lesser_sites_passed": 2}, {"top_eV": 1.87, "neighbours_at_the_top_Å": "H 1.85, H 1.88, H 2.25", "next_site_eV": 1.07, "neighbours_there_Å": "C 2.11, C 2.18, H 2.20", "guest_moves_Å": 3.9, "film's_largest_move_Å": 0.4}, {"top_eV": 1.89, "neighbours_at_the_top_Å": "H 1.92, H 2.08, H 2.12, H 2.28", "next_site_eV": 1.46, "neighbours_there_Å": "H 2.07, C 2.20, C 2.24, H 2.28", "guest_moves_Å": 4.2, "film's_largest_move_Å": 0.2}], "film's_bonds_changed_at_the_end": "none", "lasting_change_in_the_film_eV": 0.0}}, "cell 2": {"search": "135 pulls and 14 bands met 33 sites and 13 converged saddles, in 5,870 force calls, of which the last 3,793 gained little or nothing.", "barrier_eV": {"r²SCAN": 1.77, "r²SCAN+rVV10": 1.84, "PBEsol": 2.08, "HSE06": 1.57, "DD-PBE0": 1.56}, "r²SCAN": {"lowest_site": {"film's_bonds_changed": "none", "neighbours_Å": "H 1.98, C 2.14, C 2.21, C 2.21, C 2.23, C 2.68", "guest's_Bader_charge_e": 0.22, "cell's_moment_μB": 0, "film's_strain_energy_eV": 0.4, "atoms_within_3.6_Å_of_the_guest_xyz": "H -0.95 -0.75 1.56; C 0.78 1.23 -1.57; C 1.15 -1.79 0.58; C 0.91 1.98 -0.38; C 0.01 -2.23 -0.10; H -2.23 -0.55 -0.56; C 2.51 -0.28 -0.88; C 1.80 0.26 -2.05; C -1.15 -1.78 1.95; C 2.88 0.63 0.04; H -0.84 -0.31 -2.85; C 0.44 -2.58 -1.44; C 2.37 -1.80 -0.38; C -1.13 -2.72 0.77; C 2.33 2.05 0.19; C -0.23 1.73 -2.57; C -1.45 2.69 -0.68; C -0.07 3.15 -0.24; H 0.03 2.64 1.79; C -2.77 -1.48 -0.76; C -1.53 2.16 -1.89; C 1.32 -2.21 2.04; H -3.02 0.14 1.41; C 1.79 -2.54 -1.56; H -2.08 0.32 2.84; C 3.28 0.18 1.31; C 0.02 -2.07 2.90; H -0.23 -2.75 -2.27; C -0.76 0.60 -3.44"}, "highest_top": {"distance_from_the_lowest_site_Å": 5.9, "film's_bonds_changed_since_then": "none", "neighbours_Å": "H 2.00, H 2.00", "guest's_Bader_charge_e": 0.06, "cell's_moment_μB": 0, "highest_filled_level": {"over_the_film's_valence_edge_eV": 0.13, "share_on_the_guest": 0.72}, "film's_strain_energy_eV": 0.14, "atoms_within_3.6_Å_of_the_guest_xyz": "H 1.82 -0.67 -0.52; H -0.51 -1.10 1.60; C 1.82 -1.41 0.30; H 2.12 1.19 -0.12; H -2.37 -1.12 -0.87; H -0.16 -0.31 -2.92; H 1.87 -0.25 -2.28; C 1.14 -2.73 0.06; H 0.72 -2.73 -0.94; C -0.29 -2.02 2.16; H 0.48 1.89 -2.47; H 0.88 -0.52 3.04; H -0.93 -3.05 0.48; C 0.00 -3.06 1.06; C -2.80 -0.54 1.62; C -3.18 -0.39 -0.81; C 2.75 -1.33 1.27; C 2.77 1.89 -0.67; C -3.49 0.02 0.45; C -2.45 0.36 2.55; H 2.13 2.74 -0.91"}, "hops": [{"top_eV": 1.12, "neighbours_at_the_top_Å": "H 1.83, H 2.11, C 2.12, H 2.18, C 2.65, C 2.75", "next_site_eV": 0.93, "neighbours_there_Å": "H 1.78, H 2.01, C 2.11, C 2.15", "guest_moves_Å": 2.1, "film's_largest_move_Å": 0.8}, {"top_eV": 1.77, "neighbours_at_the_top_Å": "H 2.00, H 2.00", "next_site_eV": 0.29, "neighbours_there_Å": "H 1.96, C 2.05, C 2.21, C 2.64", "guest_moves_Å": 6.1, "film's_largest_move_Å": 0.7, "lesser_sites_passed": 4}, {"top_eV": 1.73, "neighbours_at_the_top_Å": "H 1.84, H 1.86, H 2.07, H 2.27", "next_site_eV": 1.02, "neighbours_there_Å": "H 2.05, H 2.12, C 2.16, C 2.16, H 2.27", "guest_moves_Å": 4.4, "film's_largest_move_Å": 0.5, "lesser_sites_passed": 1}], "film's_bonds_changed_at_the_end": "none", "lasting_change_in_the_film_eV": 0.0}}}, "run_times": ["further relaxations at one charge, in r²SCAN at the searches' cutoff, in our DFT code, 2 runs (151 atoms): 77 s each on one H100.", "a stretch of the search for hops, in r²SCAN at the searches' cutoff, in our DFT code, 2 runs (151 atoms): 483 to 572 s each on one H100.", "single points in r²SCAN, with the search for lower states, in our DFT code, 5 runs (150 to 151 atoms): 157 to 630 s each on 8 vCPUs (AMD EPYC 9755).", "single points in r²SCAN, then r²SCAN+rVV10, then PBEsol, with the search for lower states, in our DFT code, 6 runs (151 atoms): 157 to 310 s each on 8 vCPUs (AMD EPYC 9755).", "single points in HSE06, then DD-PBE0, with the search for lower states, in our DFT code, 6 runs (151 atoms): 25 to 55 s each on one H100.", "relaxations of the film with the guest taken out, in r²SCAN at the searches' cutoff, in our DFT code, 2 runs (150 atoms): 138 to 174 s each on 4 vCPUs (AMD EPYC 9755)."]}